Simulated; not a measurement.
{"formula": "WN2", "space_group": "Fd-3m", "property": "Seebeck coefficient against doping and temperature", "of": {"carriers": "holes"}, "method": {"name": "Boltzmann equation at a constant relaxation time, on HSE06's bands with spin–orbit coupling, as our own script fitted them to its levels and r²SCAN's", "program": "The DFT code and BoltzTraP2 26.3.1", "known_error": "In our tests on 16 doped crystals with gaps under 1 eV in r²SCAN, it missed 66 measured coefficients by 20 μV/K in the median, and nine in ten by under 70."}, "notes": ["BoltzTraP2 interpolated the bands from 369 k-points that symmetry leaves distinct, and misses further points near the edges by about 2 meV.", "Each mass is that of one parabolic band with as many holes and the same conductivity or Seebeck coefficient.", "While one sign of carrier conducts, the coefficient depends on how the relaxation time changes with energy, and not on its length. The second set of values has scattering in proportion to the density of states, which in doped crystals missed measurements by more, nearly always falling short, and sometimes had the wrong sign.", "The highest power factor is sought among the dopings of 10¹⁷ to 10²¹ per cm³ that give the coefficient the carriers' own sign, and leave the Fermi level within 0.5 eV of the gap.", "Doping only moves the Fermi level in the static crystal's bands, which is crude at 10²¹ per cm³. Phonon drag and polarons are left out, and whether the crystal can be so doped or so heated isn't calculated."], "caution": "Some of these results are doubtful; see the notes after them.", "values": {"net_doping_per_cm3": [1e+18, 1e+19, 1e+20, 1e+21], "seebeck_coefficient_microvolt_per_K": {"300 K": [630, 431, 234, 57], "600 K": [689, 491, 293, 101], "900 K": [721, 525, 327, 132]}, "seebeck_coefficient_with_scattering_by_density_of_states_microvolt_per_K": {"300 K": [617, 419, 222, 44], "600 K": [673, 475, 276, 81], "900 K": [669, 504, 306, 106]}, "conductivity_over_relaxation_time_1e18_per_ohm_m_s": {"300 K": [0.068, 0.68, 6.7, 56], "600 K": [0.06, 0.6, 5.9, 51], "900 K": [0.052, 0.52, 5.1, 45]}, "undoped_seebeck_coefficient_microvolt_per_K": {"900 K": -188}, "undoped_seebeck_coefficient_with_scattering_by_density_of_states_microvolt_per_K": {"900 K": -710}, "undoped_conductivity_over_relaxation_time_1e18_per_ohm_m_s": {"900 K": 0.0039}, "undoped_carriers_of_each_sign_per_cm3": {"900 K": 2.6e+16}, "fermi_level_below_the_valence_band_top_eV": {"300 K": [-0.14, -0.08, -0.01, 0.11], "600 K": [-0.32, -0.2, -0.07, 0.1], "900 K": [-0.51, -0.33, -0.15, 0.07]}, "conductivity_mass_in_electron_masses": {"300 K": [0.41, 0.42, 0.42, 0.5], "600 K": [0.47, 0.47, 0.48, 0.55], "900 K": [0.54, 0.54, 0.55, 0.63]}, "seebeck_mass_in_electron_masses": {"300 K": [2.9, 2.9, 2.8, 1.9], "600 K": [2.3, 2.3, 2.2, 1.8], "900 K": [2.0, 2.0, 2.0, 1.7]}, "highest_power_factor_over_relaxation_time_1e10_W_per_m_K2_s": {"300 K": 40, "600 K": 69, "900 K": 87}, "doping_at_that_power_factor_per_cm3": {"300 K": 2e+20, "600 K": 4e+20, "900 K": 5e+20}, "seebeck_coefficient_at_that_power_factor_microvolt_per_K": {"300 K": 172, "600 K": 178, "900 K": 183}, "gap_of_these_bands_eV": 1.36}, "structure": {"origin_choice": 2, "cell": {"a": 8.504}, "sites": [["W", "8a", 0.125, 0.125, 0.125], ["N", "16c", 0, 0, 0]], "relaxed_in": "r²SCAN", "starting_structure": "a calculated one from the Materials Project"}, "ground_state": {"method": "r²SCAN", "program": "dft", "energy_above_hull_meV_per_atom": 166, "magnetic_order": "none"}, "notes_on_the_results": {"notes": ["The bands are r²SCAN's, corrected by a fit to HSE06's own levels at 46 k-points. Near the edges the fit misses a point that is left out of it by about 5 meV, on average.", "The bands have a gap of 1.36 eV, against a gap of 0.91 eV in r²SCAN with spin–orbit coupling.", "Within 0.3 eV of their top, the valence bands have maxima at L (one valley) and at Γ (one valley, shared by 2 bands). Valleys with a barrier of under 15 meV between them count as one.", "At 900 K and light doping, the undoped crystal's own electrons and holes shrink the second set's values, which then hang on the gap.", "The undoped values hang on the gap, and the coefficient above all on the assumption that electrons and holes have the same relaxation time. At 900 K they hold only for a perfect crystal, since a real one's defects can outnumber so few carriers. At 300 and 600 K the gap is too wide for the sums to give them.", "The remaining notes are on the crystal's structure and ground state.", "The crystal's relaxation moved far from the starting structure.", "The crystal's relaxation began in space group I-42d with 6 atoms in the primitive cell, and ended within 0.03 Å of the higher symmetry of space group Fd-3m.", "Another structure of this formula, one from the Materials Project in space group P6_3/mmc, lies 59 meV per atom below the crystal.", "At its size, the gap in r²SCAN is typically 20 to 40% too narrow, by our tests, and can be under half the real one."]}, "run_times": {"this_property": ["r²SCAN+SOC single point with band energies, 5 runs (6 atoms, 5×5×5 k-mesh): from 8 s to 17 s (both of those: bands at 30 k-points) on 16 vCPUs (AMD EPYC), summing to 68 s.", "r²SCAN+SOC single point with band energies (6 atoms, 5×5×5 k-mesh, bands at 12 k-points): 15 s on 4 vCPUs (AMD EPYC).", "Gaussian-process model of a hybrid's correction to the bands, 3 runs: 2 to 3 s each on 4 vCPUs (AMD EPYC), summing to 7 s.", "HSE06+SOC single point with band energies, 2 runs (6 atoms, 75 k-points, light settings): 60 s (bands at 19 k-points) and 64 s (bands at 15 k-points) on 16 vCPUs (AMD EPYC).", "BoltzTraP2, band interpolation and Boltzmann transport (6 atoms, 10 bands, 369 irreducible k-points): 14 s on 4 vCPUs (AMD EPYC).", "BoltzTraP2, band interpolation and search for valleys (6 atoms, 10 bands, 369 irreducible k-points): 17 s on 4 vCPUs (AMD EPYC).", "Together these used 55 vCPU-minutes."]}}